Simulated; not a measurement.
{"material": "amorphous SiO₂/largely crystalline HfO₂ with an oxide layer of 75% Ac and 25% Lu", "family": "dipole layers between amorphous silica and largely crystalline hafnia", "design": {"dopant": "Ac", "codopant": "Lu", "share": 25}, "added_cations_1e14_per_cm2": {"Ac": 5.44, "Lu": 1.81}, "method": "Learned potentials made this structure. NEP89 quenched the two films, and PET-MAD relaxed them, and then, with every mass set to 25 u, melted the middle of the stack at 5000 K, held it at 3200 K for 4.5 ps, cooled it to 1400 K in 9 ps and then to 100 K, and relaxed it. r²SCAN at 500 eV (PAW, Γ point, dipole correction) then relaxed it for up to 12 steps, towards 0.12 eV/Å. Atoms tagged 0 stayed where the potentials put them, and those tagged 2 moved as one body. The undoped stacks' and crystalline oxides' values were calculated beforehand in the DFT code, with the same PAW files. A threshold shift is the vacuum step of a blank, which is the same stack with a layer of HfO₂, less this stack's.", "check_against_measurements": "This method missed its check: for six elements, differences between mean shifts were 0.32 V off, where 0.25 was allowed and predicting no change gives 0.44. That supports a large change's direction, and not its size. The other quantities are unchecked. No measured shift was compared for Ac. No measured shift was compared for Lu.", "limits": "There is no silicon channel, gate metal or fixed charge, and the layer was put at the interface by hand. The potentials have no explicit long-range electrostatics. PET-MAD's energies favour large dipoles more than r²SCAN's do, so it probably exaggerates differences between layers. The slab's free faces can set its gap. The melt's height is fixed by an assumed volume for each oxide, which the added thickness mostly repeats.", "note": "This is one small glass. Its step scatters from glass to glass by 0.6 to 1.2 V, depending on the layer, so only the mean of many is a prediction. A state's shares are as the DFT code divides it among the atoms, and another division would give other shares.", "zero_of_the_shifts": "The blank only adds HfO₂ to HfO₂, which should shift nothing, yet its vacuum step lies 0.26 ± 0.05 V from that of the stack with no layer, for an unknown cause. So the zero of these shifts is unsure by about that much, and those from the blank were mostly more negative than the measured ones.", "threshold_shift_of_all_cells_V": {"mean": -0.499, "standard_error": 0.071, "cells": 128, "mean_from_the_stack_with_no_layer": -0.234}, "r2SCAN": {"vacuum_step_hafnia_less_silica_eV": 0.066, "slab_gap_eV": 3.83, "highest_filled_state_shares": {"O": 0.95, "Si": 0.0, "Hf": 0.05, "Ac": 0.0, "Lu": 0.0}, "lowest_empty_state_shares": {"O": 0.7, "Si": 0.14, "Hf": 0.03, "Ac": 0.12, "Lu": 0.01}, "threshold_shift_V": -1.726, "largest_force_left_eV_per_angstrom": 0.078, "dopants": {"Ac": {"effective_coordination_number": 5.66, "oxygen_bond_angstrom": 2.525, "share_of_its_oxygens_on_Si": 0.55, "share_of_its_oxygens_on_Hf": 0.64}, "Lu": {"effective_coordination_number": 5.61, "oxygen_bond_angstrom": 2.202, "share_of_its_oxygens_on_Si": 0.6, "share_of_its_oxygens_on_Hf": 0.5}}, "Si_O_Si_bridges": 38, "oxygens_on_one_Si": 20, "O_O_bonds": 0}, "structure_from_the_learned_potentials": {"cell_angstrom": [10.5, 10.5, 30.0], "elements": "O O O O O O Si O O O O Si O Si O O O O O O Si Si O O O Si O O Si Si O O Si O O O Si Si O O O Si O Si O Si O O O O O Si Si Si O O Si Si O Si O Si O Si O O O Si O O O Si O Hf Hf O O Hf O Hf Hf O O Hf O O Hf O O O O O Hf Hf Hf O O O O O O Hf O Hf O O O Hf O Hf O Hf Hf Hf O O Hf O O O O O O Hf O O O O O O O O Hf O O O Hf Hf O O Hf Hf O O Ac Lu Ac O O Lu O O O O Ac Ac Ac O O O O O Ac O", "tags": "01110010100100101010101110010100001011001011010001100111001001001101110112221122112222222111111122212222122211122111112121111222112112212122211111111111111111111111", "positions_angstrom": [[5.513, 0.102, 5.704], [6.12, 4.389, 14.285], [1.127, 6.634, 19.564], [6.136, 7.588, 10.663], [1.048, 9.253, 6.467], [4.401, 6.578, 8.592], [4.341, 3.714, 9.856], [0.268, 1.223, 5.662], [7.968, 5.316, 16.063], [9.171, 1.807, 7.648], [7.974, 6.078, 5.534], [7.385, 0.028, 17.662], [6.774, 4.021, 6.513], [9.333, 6.546, 8.276], [8.352, 1.129, 13.151], [2.059, 8.61, 8.781], [10.168, 6.875, 12.486], [5.366, 3.629, 8.594], [9.336, 6.505, 9.905], [2.837, 3.448, 9.154], [5.007, 7.773, 9.515], [8.251, 4.642, 6.313], [4.904, 2.781, 11.012], [6.313, 9.195, 12.694], [3.522, 0.369, 15.802], [6.03, 10.327, 8.718], [4.247, 4.987, 6.55], [6.566, 10.317, 10.278], [10.263, 1.562, 8.801], [2.299, 8.394, 10.327], [8.074, 7.434, 7.721], [4.642, 2.486, 6.295], [9.298, 1.867, 6.028], [9.106, 3.44, 5.591], [10.038, 0.663, 10.177], [2.879, 0.58, 6.202], [6.44, 4.781, 15.828], [2.659, 5.574, 11.447], [4.71, 0.629, 8.177], [7.489, 8.835, 5.607], [1.794, 1.7, 10.992], [4.408, 0.924, 6.587], [1.95, 6.893, 10.821], [0.758, 0.458, 11.264], [7.22, 0.104, 7.664], [3.322, 9.29, 15.906], [5.75, 8.758, 8.48], [9.016, 5.047, 7.702], [2.831, 7.26, 6.646], [1.633, 4.274, 11.327], [1.491, 9.498, 11.191], [1.318, 0.357, 6.583], [1.547, 7.996, 7.373], [1.62, 3.104, 10.164], [2.848, 5.804, 13.033], [4.046, 5.158, 10.701], [7.268, 7.373, 6.288], [4.265, 6.544, 6.97], [8.441, 8.489, 11.32], [5.257, 3.793, 6.982], [1.049, 0.831, 8.12], [8.887, 6.858, 11.488], [5.643, 7.14, 6.328], [7.098, 10.354, 6.052], [8.448, 9.347, 17.287], [3.9, 8.521, 10.473], [0.276, 7.023, 7.656], [9.766, 1.063, 13.934], [7.685, 5.983, 12.14], [0.227, 3.026, 9.367], [8.124, 0.929, 5.39], [6.907, 8.971, 11.214], [2.22, 4.553, 20.923], [0.394, 1.931, 24.179], [0.394, 7.186, 24.177], [5.647, 3.084, 24.601], [8.21, 1.143, 18.532], [5.616, 3.43, 18.99], [9.148, 8.336, 24.602], [9.145, 9.771, 23.073], [0.373, 4.515, 20.041], [10.33, 2.572, 19.839], [2.139, 8.333, 24.603], [7.394, 7.187, 24.182], [7.394, 0.682, 22.593], [3.893, 0.682, 22.59], [2.144, 4.52, 23.08], [5.645, 8.335, 24.61], [9.145, 5.893, 24.551], [4.317, 2.061, 18.046], [6.011, 1.983, 20.274], [1.415, 4.046, 18.095], [8.018, 7.288, 16.782], [10.497, 9.844, 16.936], [7.242, 0.462, 20.476], [9.227, 10.152, 20.921], [7.398, 3.408, 22.786], [3.894, 5.933, 22.595], [0.397, 5.924, 22.598], [10.098, 7.532, 16.664], [0.396, 3.399, 22.788], [3.894, 7.184, 24.182], [5.641, 0.644, 24.547], [2.143, 9.769, 23.072], [4.184, 8.84, 17.234], [0.394, 8.648, 22.779], [2.147, 5.891, 24.552], [5.646, 4.524, 23.076], [5.801, 1.452, 13.94], [2.285, 2.316, 17.651], [9.767, 5.245, 18.402], [5.644, 9.772, 23.078], [9.148, 4.522, 23.079], [7.632, 5.843, 20.238], [5.792, 9.774, 21.063], [7.439, 4.191, 19.006], [0.196, 8.147, 20.433], [4.119, 7.496, 19.679], [2.142, 3.081, 24.608], [5.457, 6.059, 16.072], [3.895, 3.407, 22.791], [0.595, 1.264, 17.1], [1.793, 9.618, 20.968], [3.803, 5.759, 20.518], [6.825, 6.871, 18.367], [9.143, 0.641, 24.546], [3.895, 8.655, 22.793], [0.394, 0.674, 22.594], [3.012, 3.016, 15.834], [5.659, 4.935, 20.839], [7.393, 5.934, 22.598], [9.131, 4.736, 20.997], [4.579, 6.902, 17.746], [9.145, 3.083, 24.606], [5.642, 5.893, 24.55], [7.133, 8.11, 15.204], [7.395, 1.938, 24.175], [0.49, 0.739, 20.386], [7.393, 8.655, 22.791], [2.143, 0.639, 24.544], [3.893, 1.934, 24.176], [0.906, 6.029, 17.337], [2.174, 1.288, 19.417], [6.222, 3.499, 16.812], [3.989, 10.128, 19.604], [4.932, 1.906, 15.833], [1.687, 3.644, 14.117], [0.882, 5.422, 15.374], [1.668, 9.118, 16.089], [7.154, 10.268, 14.372], [10.153, 2.484, 14.578], [0.39, 0.574, 12.833], [2.737, 6.615, 17.13], [6.352, 10.017, 18.75], [9.047, 3.168, 17.431], [1.171, 7.508, 14.092], [5.654, 6.955, 13.575], [8.904, 7.401, 20.344], [9.566, 10.365, 15.035], [0.295, 9.573, 18.929], [3.644, 8.342, 14.612], [4.291, 4.98, 18.699], [6.727, 2.918, 12.474], [6.744, 0.636, 16.321]]}, "structure_after_r2SCAN": {"cell_angstrom": [10.5, 10.5, 30.0], "elements": "O O O O O O Si O O O O Si O Si O O O O O O Si Si O O O Si O O Si Si O O Si O O O Si Si O O O Si O Si O Si O O O O O Si Si Si O O Si Si O Si O Si O Si O O O Si O O O Si O Hf Hf O O Hf O Hf Hf O O Hf O O Hf O O O O O Hf Hf Hf O O O O O O Hf O Hf O O O Hf O Hf O Hf Hf Hf O O Hf O O O O O O Hf O O O O O O O O Hf O O O Hf Hf O O Hf Hf O O Ac Lu Ac O O Lu O O O O Ac Ac Ac O O O O O Ac O", "tags": "01110010100100101010101110010100001011001011010001100111001001001101110112221122112222222111111122212222122211122111112121111222112112212122211111111111111111111111", "positions_angstrom": [[5.513, 0.102, 5.704], [6.085, 4.303, 14.142], [1.073, 6.632, 19.376], [6.147, 7.548, 10.613], [1.048, 9.253, 6.467], [4.401, 6.578, 8.592], [4.334, 3.698, 9.857], [0.268, 1.223, 5.662], [7.908, 5.288, 15.904], [9.171, 1.807, 7.648], [7.974, 6.078, 5.534], [7.358, -0.006, 17.51], [6.774, 4.021, 6.513], [9.333, 6.546, 8.276], [8.322, 0.908, 12.89], [2.059, 8.61, 8.781], [10.17, 6.861, 12.427], [5.366, 3.629, 8.594], [9.353, 6.48, 9.88], [2.837, 3.448, 9.154], [5.003, 7.775, 9.51], [8.251, 4.642, 6.313], [4.89, 2.737, 10.972], [6.266, 9.114, 12.621], [3.534, 0.34, 15.58], [6.03, 10.327, 8.718], [4.247, 4.987, 6.55], [6.579, 10.31, 10.26], [10.263, 1.562, 8.801], [2.308, 8.409, 10.336], [8.074, 7.434, 7.721], [4.642, 2.486, 6.295], [9.298, 1.867, 6.028], [9.106, 3.44, 5.591], [10.032, 0.675, 10.172], [2.879, 0.58, 6.202], [6.393, 4.73, 15.674], [2.636, 5.554, 11.441], [4.71, 0.629, 8.177], [7.489, 8.835, 5.607], [1.821, 1.703, 10.915], [4.408, 0.924, 6.587], [1.983, 6.907, 10.828], [0.778, 0.485, 11.241], [7.22, 0.104, 7.664], [3.302, 9.278, 15.705], [5.75, 8.758, 8.48], [9.016, 5.047, 7.702], [2.831, 7.26, 6.646], [1.572, 4.293, 11.266], [1.49, 9.525, 11.175], [1.318, 0.357, 6.583], [1.547, 7.996, 7.373], [1.609, 3.115, 10.129], [2.843, 5.708, 13.022], [4.026, 5.142, 10.687], [7.268, 7.373, 6.288], [4.265, 6.544, 6.97], [8.447, 8.472, 11.245], [5.257, 3.793, 6.982], [1.049, 0.831, 8.12], [8.889, 6.84, 11.459], [5.643, 7.14, 6.328], [7.098, 10.354, 6.052], [8.404, 9.307, 17.117], [3.91, 8.548, 10.456], [0.276, 7.023, 7.656], [9.648, 1.01, 13.799], [7.686, 5.945, 12.059], [0.21, 3.036, 9.339], [8.124, 0.929, 5.39], [6.913, 8.939, 11.174], [2.12, 4.55, 20.747], [0.298, 1.946, 23.982], [0.298, 7.201, 23.98], [5.551, 3.099, 24.404], [8.202, 1.094, 18.378], [5.534, 3.412, 18.806], [9.052, 8.351, 24.405], [9.049, 9.786, 22.876], [0.264, 4.478, 19.887], [10.236, 2.555, 19.69], [2.043, 8.349, 24.406], [7.298, 7.202, 23.985], [7.298, 0.697, 22.396], [3.797, 0.697, 22.394], [2.048, 4.535, 22.883], [5.548, 8.35, 24.413], [9.048, 5.908, 24.354], [4.245, 2.037, 17.859], [5.94, 1.972, 20.082], [1.323, 4.008, 17.96], [7.994, 7.252, 16.641], [10.459, 9.818, 16.751], [7.168, 0.455, 20.283], [9.143, 10.116, 20.738], [7.302, 3.423, 22.589], [3.798, 5.948, 22.398], [0.301, 5.94, 22.401], [10.088, 7.509, 16.484], [0.3, 3.414, 22.591], [3.798, 7.199, 23.985], [5.545, 0.659, 24.35], [2.047, 9.784, 22.875], [4.134, 8.799, 17.041], [0.298, 8.664, 22.582], [2.051, 5.907, 24.355], [5.55, 4.54, 22.879], [5.83, 1.376, 13.801], [2.235, 2.31, 17.467], [9.664, 5.233, 18.265], [5.548, 9.787, 22.881], [9.052, 4.537, 22.882], [7.543, 5.812, 20.009], [5.718, 9.778, 20.882], [7.356, 4.158, 18.822], [0.109, 8.138, 20.243], [4.004, 7.461, 19.453], [2.046, 3.096, 24.412], [5.361, 5.967, 15.897], [3.798, 3.422, 22.594], [0.556, 1.246, 16.866], [1.705, 9.617, 20.787], [3.702, 5.744, 20.314], [6.744, 6.83, 18.174], [9.047, 0.656, 24.349], [3.799, 8.67, 22.596], [0.298, 0.69, 22.397], [2.938, 2.966, 15.632], [5.566, 4.925, 20.639], [7.297, 5.949, 22.401], [9.022, 4.721, 20.823], [4.468, 6.854, 17.528], [9.048, 3.098, 24.408], [5.546, 5.908, 24.353], [7.077, 8.039, 15.088], [7.298, 1.953, 23.978], [0.394, 0.716, 20.178], [7.297, 8.671, 22.594], [2.047, 0.654, 24.347], [3.797, 1.949, 23.979], [0.84, 5.97, 17.224], [2.068, 1.259, 19.202], [6.17, 3.456, 16.66], [3.902, 10.086, 19.418], [4.894, 1.901, 15.626], [1.481, 3.516, 13.98], [0.677, 5.236, 15.328], [1.651, 9.14, 15.929], [7.113, 10.175, 14.271], [9.808, 2.47, 14.461], [0.438, 0.741, 12.801], [2.647, 6.583, 16.812], [6.306, 9.984, 18.578], [8.997, 3.142, 17.198], [1.159, 7.379, 14.133], [5.549, 6.856, 13.447], [8.844, 7.366, 20.108], [9.502, 10.288, 14.868], [0.219, 9.554, 18.738], [3.607, 8.31, 14.431], [4.176, 4.95, 18.504], [6.818, 2.845, 12.363], [6.735, 0.642, 16.182]]}, "run_times": ["melt and quench of 2 cells with the learned potential PET-MAD, 64 runs (164 atoms): 3,224 to 7,169 s each on 4 vCPUs (AMD EPYC, Intel Xeon).", "r²SCAN relaxation, 128 runs (164 atoms): 343 to 2,541 s each on 16 vCPUs (AMD EPYC, Intel Xeon).", "HSE06 single point, 4 runs (164 atoms): 760 to 2,092 s each on 16 vCPUs (AMD EPYC, Intel Xeon)."]}